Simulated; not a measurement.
{"formula": "Rb3MgMn2F9", "space_group": "P-3m1", "property": "magnetic ground state among collinear orders", "method": {"name": "r²SCAN+U (U = 1.7 eV on Mn)", "program": "dft", "known_error": "On oxides and halides with a U in our tests, it told rightly whether a magnet has a net moment or is an antiferromagnet in 158 of 184, missed measured ordered moments by 0.3 μB on average, and gave an order to 10 of 11 that really have none. Its competing phases and elements may have used any of our builds. Put on one zero, their energies agreed within 0.13 meV per atom in nine of ten, but about one magnetic run in fifty ended in another state."}, "notes": ["The moments are spins alone, and a site's is that within a sphere whose radius is about 0.4 of its atom's shortest bond.", "In our tests on five chlorides and bromides, the gap in r²SCAN with a U was up to 1.5 eV too narrow. We have tested no fluoride, whose gap may be several eV too narrow."], "caution": "Some of these results are doubtful; see the notes after them.", "structure": {"cell": {"a": 5.906, "c": 7.241}, "sites": [["Rb", "1a", 0, 0, 0], ["Rb", "2d", "1/3", "2/3", 0.332], ["Mg", "1b", 0, 0, 0.5], ["Mn", "2d", "1/3", "2/3", 0.825], ["F", "3e", 0.5, 0, 0], ["F", "6i", 0.1611, 0.8389, 0.6593]], "relaxed_in": "r²SCAN+U (U = 1.7 eV on Mn)", "starting_structure": "a calculated one from the Alexandria database"}, "values": {"magnetic_order": "antiferromagnetic", "kind_of_order_is_decided_in_this_method": true, "net_moment_μB_per_formula_unit": 0.0, "site_moments_μB": {"Mn": [4.27, -4.27]}, "list_of_orders": [{"order": "the ground state's order (spins opposed in all of the Mn–Mn pairs at 4.25 Å and all at 5.81 Å)", "energy_meV_per_magnetic_atom": -14.8}, {"order": "spins opposed in all of the Mn–Mn pairs at 4.25 Å and none at 5.81 Å", "energy_meV_per_magnetic_atom": -14.7}, {"order": "spins opposed in 2/3 of the Mn–Mn pairs at 4.25 Å and 2/3 at 5.81 Å", "energy_meV_per_magnetic_atom": -10.2}, {"order": "spins opposed in 2/3 of the Mn–Mn pairs at 4.25 Å and 1/3 at 5.81 Å", "energy_meV_per_magnetic_atom": -10.2}, {"order": "parallel spins", "energy_meV_per_magnetic_atom": 0}]}, "ground_state": {"method": "r²SCAN+U", "program": "dft", "energy_above_hull_meV_per_atom": 0}, "notes_on_the_results": {"notes": ["By their coarse meshes of k-points, the list's energies can be several meV off.", "Spins are opposed in all of the Mn–Mn pairs at 4.25 Å and in all at 5.81 Å. The spins form alternating (001) layers, 2.5 to 4.7 Å apart. The pairs that F bridges at over 140° are Mn–F–Mn at 4.25 Å (180°), all opposed.", "This is the lowest state found from eight collinear starts. The list's distances and energies, per Mn, are from rougher runs with fewer k-points, on the structure relaxed from parallel spins. With the full k-points, and relaxed only where that promised a gain, this state lies 14.8 meV per Mn below parallel spins. Relaxing this order promised next to no gain, so its structure is the one to which the parallel start relaxed. The list leaves out further states, from −5.3 up."]}}